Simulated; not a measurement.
{"title": "HF breaking the last Si–O back bond of (*O)SiF₃, with a second HF as the proton's relay, on amorphous SiO₂ with 4.1 OH per nm² (after 1 HF), at site 2", "sort": "cleavage of the last back bond", "process": "chemical etching, by neutral molecules or atoms in a vacuum, with no ions, light or solvent", "equation": "(*O)SiF₃ + HF(g) + HF(g) → *OH + HF(g) + SiF₄(g)", "notation": "A star marks an atom that is bound to the rest of the solid, a dot a dangling bond, and (g) one molecule or atom in the gas.", "surface": "amorphous SiO₂ with 4.1 OH per nm². On the reacting Si atom, F and F took the place of OH and OH. The surface had already been through (*O)₂SiF₂ + HF(g) → (*O)SiF₃ + *OH. Each earlier step gave the lowest such product that a search found, whatever its barrier. The values are those of this slab's site 2 alone, and a glass's other sites can differ widely, even with the same formula.", "molecules": ["HF, hydrogen fluoride"], "series": [{"series": "A molecule breaks one of a surface atom's bonds (the etchant: HF; the surface: amorphous SiO₂ with 4.1 OH per nm²; the site: 2; the bond: to *O (a back bond); the atom's end groups: F₃; the atom's bonds to the solid: 1; the earlier steps: 1 × HF)", "what_changes": "the proton's relay", "here": "HF"}, {"series": "A molecule breaks one of a surface atom's bonds (the etchant: HF; the proton's relay: HF; the atom's end groups: F₃; the atom's bonds to the solid: 1; the earlier steps: 1 × HF; the kind of bond: one to the solid)", "what_changes": "the surface and its site", "here": "amorphous SiO₂ with 4.1 OH per nm²; site 2; (*O)SiF₃; bond to *O (a back bond)"}, {"series": "A molecule breaks one of a surface atom's bonds (the etchant: HF; the proton's relay: HF; the surface: amorphous SiO₂ with 4.1 OH per nm²; the site: 2; the atom's end groups at first: F₂; the kind of bond: one to the solid; the earlier steps' gas: HF)", "what_changes": "the number of earlier steps on that atom", "here": "1, (*O)SiF₃, bond to *O (a back bond)"}], "method": {"slab": "The slab was cut from a glass that the learned potential PET-MAD-S 1.6 quenched from the melt, and that r²SCAN+rVV10 relaxed to zero stress. Its lower part is held, and the cut bonds there are capped with H or OH. That potential chose which silanols to condense, and annealed the top, and r²SCAN+rVV10 then chose among several forms. For this record DFT relaxed all but the 34 held atoms of the slab's 101 (Si₂₉H₁₁O₅₈F₃), in a periodic cell of 12.05 by 12.04 Å at 91° (1.45 nm²) that is 27.5 Å high.", "dft": "Plane-wave PAW DFT, with a cutoff of 570 eV (around which the plane waves fade out), the Γ point alone, Gaussian smearing of 0.01 eV and a dipole correction. Each gas is one molecule in a box, at the same cutoff. Structures were converged on r²SCAN+rVV10's own forces, to 0.03 eV/Å unless a doubt says otherwise, by our optimiser, in which a learned potential only chooses the next point. Each energy is then a single point with a search for lower electronic states, magnetic ones included. The values in HSE06-D3(BJ), rev-vdW-DF2, RPBE and ωB97M-V are such single points on r²SCAN+rVV10's structures, and not those methods' own minima or saddles. RPBE has no dispersion term, so can put a state that dispersion binds, as it does a large adsorbed molecule, far too high.", "search": "Paths were searched with the potential PET-MAD (PET-MAD-S 1.6, learned from r²SCAN without spin), with D3(BJ) added. From 1 choice of reacting atoms it relaxed 168 poses with the bonds half made, tried to climb from 19 of them to saddles, and drove the bonds from 16 other starts, and found 22 paths, repeats included. 2 of the lowest paths were then tried in DFT. The record gives one that runs downhill from the gas if there is one, and otherwise the lowest, preferring those without side reactions. Each saddle has a negative curvature in DFT, and was followed down on both sides. A lower path, or another reaction altogether, may exist. Any barrier between the gas and the path's start wasn't searched for in DFT. Beside those counts, a second search from 30 new starts, with another learned potential, offered DFT one further path. The path that is given came from it. The lowest product was also sought by a second search, from new starts. Adsorbed forms were then sought again, by 236 relaxations on PET-MAD, this time also keeping those in which a proton passes to a base. DFT relaxed none of the new forms.", "clusters": "A value “on a cluster” is the slab's in ωB97M-V, plus the named method's less ωB97M-V's on H5F5OSi2, which is cut from each structure around the reacting atoms, with H on its 3 cut bonds. A gas is its own cluster. Those runs are the DFT code's, all-electron and scalar-relativistic, with the functionals in x2c-TZVPPall with added diffuse functions, and with no counterpoise correction. CCSD(T) is on restricted Hartree–Fock orbitals, with a frozen core and frozen natural orbitals, in x2c-TZVPPall, and MP2 adds the step to x2c-QZVPPall with diffuse functions, without extrapolating. Whatever the cluster leaves out, such as most of a molecule's binding by dispersion, stays the hybrid's. As a test of the cut, the change from r²SCAN+rVV10 to ωB97M-V in the barrier differs by 0.10 eV between cluster and slab, or 8% of that value.", "zero_point_terms": "They are harmonic, from the vibrations of 10 atoms at and around the reacting bonds, with all the others held.", "warnings": "The optimiser's points go through the program's interface for dynamics, which can warn of a trajectory's energy whenever the search jumps to an unrelated structure. A real change of electronic state at a given structure shows against its single point, and is then listed as a doubt."}, "known_errors": ["Where 17 saddles from the same search were set against experiments, mostly for small molecules on silicon and metals, r²SCAN+rVV10's energy from the gas was off by 0.38 eV on average (70% of their mean size), and too low in 16. Against seven measured activation energies of eliminations from silanes, halodisilanes and germanes in the gas, r²SCAN+rVV10 with zero-point terms was off by 0.18 eV on average (8%), and missed our mark on the changes between like reactions (0.28 eV off, or about 100% of their mean size). On those molecules ωB97M-V (7%) and CCSD(T) (5%) met our marks. The highest step of one atom's removal didn't predict the measured activation energies of eight whole etches of Si and SiO₂, and missed our mark. Three of those, all by halogens or their atoms, had a stage for which no path to a stable product was found, and the other five were off by 0.8 eV on average (about 80%).", "In a random 44 steps with a whole barrier, a harder search from another seed moved that by a mean 0.04 eV (3%), and lowered no highest saddle by over 0.05 eV, but in two it found only a barrier 0.3 or 0.5 eV (5 or 48%) higher. Of eight with a partial or stray path, it lowered one by 1.05 eV (75% of those barriers' mean). Of 11 with no barrier, it gave a saddle in one. ", "Energies are electronic ones, extrapolated to no smearing, with no zero-point, thermal or entropy terms and no spin–orbit coupling. They hold for this slab and coverage, and the slab's size wasn't varied for this case.", "A lower adsorbed form may still lie nearby. ", "A surface that earlier steps prepared may not be in its lowest form. "], "doubts": ["This is one patch of 1.5 nm² of one glass, whose sites differ from each other and from other patches'. It has strained small rings, and hollows about 5 Å deep."], "reacting_bonds": {"mechanism_searched": "The reacting Si atom gains F, and the O atom from which it parts gains H. The proton goes by way of a second HF, which takes it and gives up one of its own.", "site_and_mechanism": "by a relay", "bonds_to_form": ["Si72–F102", "F104–H103", "O70–H105"], "bonds_to_break": ["F102–H103", "F104–H105", "Si72–O70"]}, "outcome": "Two saddles were found on the path.", "values": [{"quantity": "barrier"}, {"quantity": "saddle's energy from the gas"}, {"quantity": "reverse barrier"}, {"quantity": "adsorption energy", "definition": "The energy of the adsorbed complex less that of the reactants apart. It's negative where the gas binds, before it reacts. Only places near the reacting sites were searched.", "eV": {"r²SCAN+rVV10": -1.33, "CCSD(T) on a cluster": -1.11, "HSE06-D3(BJ)": -1.24, "rev-vdW-DF2": -1.25, "RPBE": -0.79, "ωB97M-V": -1.16}, "agreement": "The slab's 4 methods with dispersion agree on the sign, and span 0.17 eV, or 13% of r²SCAN+rVV10's value. RPBE, without dispersion, has the same sign as r²SCAN+rVV10.", "zero_point_term_to_add_eV": {"r²SCAN+rVV10": 0.16}}, {"quantity": "reaction energy", "definition": "The energy of the products apart less that of the reactants apart. It's negative where the step releases energy. The surface after was relaxed from this path's end, and may not be in its lowest form.", "eV": {"r²SCAN+rVV10": -0.16, "CCSD(T) on a cluster": -0.12, "HSE06-D3(BJ)": -0.12, "rev-vdW-DF2": -0.23, "RPBE": -0.55, "ωB97M-V": -0.12}, "agreement": "The slab's 4 methods with dispersion agree on the sign, and span 0.11 eV, or 69% of r²SCAN+rVV10's value. RPBE, without dispersion, has the same sign as r²SCAN+rVV10.", "zero_point_term_to_add_eV": {"r²SCAN+rVV10": 0.07}}, {"quantity": "reaction energy before anything leaves", "definition": "The energy of the path's end less that of the reactants apart.", "eV": {"r²SCAN+rVV10": -1.15, "CCSD(T) on a cluster": -0.96, "HSE06-D3(BJ)": -0.95, "rev-vdW-DF2": -0.99, "RPBE": -0.53, "ωB97M-V": -0.99}, "agreement": "The slab's 4 methods with dispersion agree on the sign, and span 0.20 eV, or 17% of r²SCAN+rVV10's value. RPBE, without dispersion, has the same sign as r²SCAN+rVV10.", "zero_point_term_to_add_eV": {"r²SCAN+rVV10": 0.18}}, {"quantity": "desorption energy of what leaves", "definition": "The energy of the products apart less that of the path's end. It includes the surface's relaxation afterwards, and no barrier to it was searched for.", "eV": {"r²SCAN+rVV10": 0.99, "CCSD(T) on a cluster": 0.84, "HSE06-D3(BJ)": 0.83, "rev-vdW-DF2": 0.76, "RPBE": -0.02, "ωB97M-V": 0.87}, "agreement": "The slab's 4 methods with dispersion agree on the sign, and span 0.23 eV, or 23% of r²SCAN+rVV10's value.", "zero_point_term_to_add_eV": {"r²SCAN+rVV10": -0.11}}], "notes": ["A separate search over sites and conformers found no product of this equation alone that lies more than 0.05 eV below this path's."], "states": {"about": "All of these are r²SCAN+rVV10's, unless a key names another method. An atom's number is its place in the cell, and a bonded neighbour is any atom within about 1.3 times the sum of the covalent radii, which at a saddle can be a mere contact. Energies count from the surface before the step, with any arriving gas far away. An imaginary wavenumber is from DFT's curvature along a direction that the optimiser's model gave, so its size is a lower limit. Stiff vibrations are the harmonic ones above 1300 cm⁻¹, of the atoms around the reacting bonds alone. A slab's gap and edges are those of the whole thin slab at its k-points, surface states and underside included, so they aren't the material's own. Where a molecule has no bound empty level, its LUMO is a state of its box. The dipole is the whole cell's, and is positive where its positive end is on top.", "in_order": [{"state": "the surface before the step", "is": "a minimum", "lengths_Å": {"Si72–O70": 1.59}, "bonded_neighbours_Å": {"O70": "Si72 1.59, Si79 1.61", "Si72": "F98 1.56, F100 1.57, F99 1.57, O70 1.59"}, "bader_charges_e": {"O70": -1.67, "Si72": 3.39}, "gap_eV": {"r²SCAN+rVV10": 6.35, "HSE06-D3(BJ)": 7.45}, "band_edges_from_the_vacuum_eV": {"r²SCAN+rVV10": {"highest_filled": -8.33, "lowest_empty": -1.98}, "HSE06-D3(BJ)": {"highest_filled": -9.24, "lowest_empty": -1.79}}, "dipole_e_Å": -0.51, "angles_deg": {"Si72–O70–Si79": 148}}, {"state": "the first arriving gas", "is": "a molecule of HF", "lengths_Å": {"F102–H103": 0.92}, "stiff_vibrations_per_cm": [4095], "bonded_neighbours_Å": {"F102": "H103 0.92", "H103": "F102 0.92"}, "bader_charges_e": {"F102": -0.72, "H103": 0.72}, "homo_lumo_gap_eV": {"r²SCAN+rVV10": 9.73, "HSE06-D3(BJ)": 10.74}}, {"state": "the second arriving gas", "is": "a molecule of HF", "lengths_Å": {"F104–H105": 0.92}, "stiff_vibrations_per_cm": [4095], "bonded_neighbours_Å": {"F104": "H105 0.92", "H105": "F104 0.92"}, "bader_charges_e": {"F104": -0.72, "H105": 0.72}, "homo_lumo_gap_eV": {"r²SCAN+rVV10": 9.73, "HSE06-D3(BJ)": 10.74}}, {"state": "the adsorbed complex", "is": "a minimum off the path, the lowest that was found with the gas whole, which may lie at another site", "energy_eV": -1.33, "lengths_Å": {"F104–H103": 2.9, "F102–H103": 0.99, "F104–H105": 0.97, "H103–O94": 1.45, "F104–H97": 1.75}, "stiff_vibrations_per_cm": [2698, 3117], "bonded_neighbours_Å": {"O94": "H95 0.97, Si74 1.65", "H97": "O96 0.97", "F102": "H103 0.99", "H103": "F102 0.99", "F104": "H105 0.97", "H105": "F104 0.97"}, "bader_charges_e": {"O94": -1.43, "H97": 0.66, "F102": -0.76, "H103": 0.74, "F104": -0.78, "H105": 0.76, "sum over the atoms from the gas": -0.04}, "gap_eV": {"r²SCAN+rVV10": 6.4, "HSE06-D3(BJ)": 7.54}, "dipole_e_Å": -0.71}, {"state": "the path's start", "is": "a minimum", "energy_eV": -1.03, "lengths_Å": {"Si72–F102": 2.79, "F104–H103": 2.24, "O70–H105": 2.97, "F102–H103": 0.94, "F104–H105": 0.96, "Si72–O70": 1.59}}, {"state": "saddle 1", "is": "a saddle", "energy_eV": -0.04, "lengths_Å": {"Si72–F102": 1.88, "F104–H103": 1.16, "O70–H105": 1.21, "F102–H103": 1.14, "F104–H105": 1.14, "Si72–O70": 1.73}, "angles_deg": {"H103–F102–Si72": 117, "O70–Si72–F102": 83, "F102–H103–F104": 157, "H105–F104–H103": 83, "F104–H105–O70": 163, "Si72–O70–H105": 115}, "imaginary_wavenumber_per_cm": 747, "stiff_vibrations_per_cm": [1407, 1687, 2075], "bonded_neighbours_Å": {"O70": "H105 1.21, Si79 1.67, Si72 1.73", "Si72": "F98 1.57, F100 1.58, F99 1.62, F102 1.88, O70 1.73", "F102": "H103 1.14, Si72 1.88", "H103": "F102 1.14, F104 1.16", "F104": "H105 1.14, H103 1.16", "H105": "F104 1.14, O70 1.21"}, "bader_charges_e": {"O70": -1.6, "Si72": 3.39, "F102": -0.8, "H103": 0.73, "F104": -0.73, "H105": 0.69}, "gap_eV": {"r²SCAN+rVV10": 6.36, "HSE06-D3(BJ)": 7.47}, "dipole_e_Å": -0.43}, {"state": "intermediate 1", "is": "a minimum", "energy_eV": -1.12, "lengths_Å": {"Si72–F102": 1.61, "F104–H103": 0.99, "O70–H105": 0.99, "F102–H103": 2.66, "F104–H105": 1.6, "Si72–O70": 1.96}}, {"state": "saddle 2", "is": "a saddle", "energy_eV": -1.04, "lengths_Å": {"Si72–F102": 1.59, "F104–H103": 0.98, "O70–H105": 0.98, "F102–H103": 2.74, "F104–H105": 1.69, "Si72–O70": 2.26}, "angles_deg": {"H103–F102–Si72": 133, "O70–Si72–F102": 77, "F102–H103–F104": 102, "H105–F104–H103": 106, "F104–H105–O70": 178, "Si72–O70–H105": 108}, "imaginary_wavenumber_per_cm": 75, "stiff_vibrations_per_cm": [2914, 3439], "bonded_neighbours_Å": {"O70": "H105 0.98, Si79 1.63, Si72 2.26", "Si72": "F98 1.56, F99 1.58, F102 1.59, F100 1.59, O70 2.26", "F102": "Si72 1.59", "H103": "F104 0.98", "F104": "H103 0.98", "H105": "O70 0.98"}, "bader_charges_e": {"O70": -1.49, "Si72": 3.4, "F102": -0.86, "H103": 0.74, "F104": -0.78, "H105": 0.66}, "gap_eV": {"r²SCAN+rVV10": 6.41, "HSE06-D3(BJ)": 7.56}, "dipole_e_Å": -0.42}, {"state": "the path's end", "is": "a minimum", "energy_eV": -1.15, "lengths_Å": {"Si72–F102": 1.58, "F104–H103": 0.97, "O70–H105": 0.97, "F102–H103": 3.12, "F104–H105": 1.81, "Si72–O70": 3.21}, "stiff_vibrations_per_cm": [3053, 3645], "bonded_neighbours_Å": {"O70": "H105 0.97, Si79 1.61", "Si72": "F98 1.56, F99 1.56, F100 1.56, F102 1.58", "F102": "Si72 1.58", "H103": "F104 0.97", "F104": "H103 0.97", "H105": "O70 0.97"}, "bader_charges_e": {"O70": -1.47, "Si72": 3.4, "F102": -0.86, "H103": 0.74, "F104": -0.78, "H105": 0.64}, "gap_eV": {"r²SCAN+rVV10": 6.41, "HSE06-D3(BJ)": 7.56}, "dipole_e_Å": -0.39}, {"state": "the surface after the step", "is": "a minimum", "lengths_Å": {"O70–H105": 0.97}, "stiff_vibrations_per_cm": [3602], "bonded_neighbours_Å": {"O70": "H105 0.97, Si79 1.61", "H105": "O70 0.97"}, "bader_charges_e": {"O70": -1.48, "H105": 0.64}, "gap_eV": {"r²SCAN+rVV10": 6.27, "HSE06-D3(BJ)": 7.39}, "band_edges_from_the_vacuum_eV": {"r²SCAN+rVV10": {"highest_filled": -8.09, "lowest_empty": -1.83}, "HSE06-D3(BJ)": {"highest_filled": -9.04, "lowest_empty": -1.64}}, "dipole_e_Å": -0.43}, {"state": "the first leaving gas", "is": "a molecule of HF", "lengths_Å": {"F104–H103": 0.92}, "stiff_vibrations_per_cm": [4093], "bonded_neighbours_Å": {"H103": "F104 0.92", "F104": "H103 0.92"}, "bader_charges_e": {"H103": 0.72, "F104": -0.72}, "homo_lumo_gap_eV": {"r²SCAN+rVV10": 9.74, "HSE06-D3(BJ)": 10.74}}, {"state": "the second leaving gas", "is": "a molecule of SiF₄", "lengths_Å": {"Si72–F102": 1.56}, "bonded_neighbours_Å": {"Si72": "F100 1.56, F102 1.56, F99 1.56, F98 1.56", "F102": "Si72 1.56"}, "bader_charges_e": {"Si72": 3.4, "F102": -0.85}, "homo_lumo_gap_eV": {"r²SCAN+rVV10": 10.51, "HSE06-D3(BJ)": 11.53}}]}, "structures": {"about": "Positions in Å of the reacting groups and the atoms that hold them, with the vacuum along +z. The minima and saddles are r²SCAN+rVV10's. The slab is periodic in its plane, so two bonded atoms may be printed a cell apart.", "the path's start": "O70 9.91 6.27 15.29; Si72 8.55 6.98 15.75; Si79 11.48 6.34 15.00; F98 8.68 7.67 17.14; F99 8.27 8.14 14.71; F100 7.29 6.05 15.73; F102 8.84 4.92 17.61; H103 8.75 4.07 17.21; F104 10.74 3.17 16.76; H105 11.27 3.92 16.47", "saddle 1": "O70 10.01 6.13 15.51; Si72 8.72 7.25 15.79; Si79 11.58 6.33 14.99; F98 9.02 8.05 17.11; F99 9.32 8.27 14.68; F100 7.23 7.34 15.27; F102 8.03 5.84 16.83; H103 8.74 4.99 17.07; F104 9.72 4.38 17.01; H105 10.00 5.15 16.22", "saddle 2": "O70 10.14 6.03 15.61; Si72 8.27 7.26 15.98; Si79 11.66 6.24 15.07; F98 9.00 7.58 17.33; F99 8.87 8.01 14.73; F100 6.89 8.03 16.10; F102 7.72 5.77 15.94; H103 8.86 3.33 16.46; F104 9.80 3.57 16.61; H105 9.99 5.14 15.99", "the path's end": "O70 10.18 6.05 15.65; Si72 7.32 7.51 15.83; Si79 11.68 6.22 15.10; F98 7.67 8.12 17.21; F99 8.33 8.03 14.76; F100 5.85 7.85 15.43; F102 7.37 5.94 15.98; H103 8.92 3.28 16.49; F104 9.86 3.48 16.66; H105 10.00 5.18 16.04"}, "run_times": ["r²SCAN+rVV10 relaxation, with the learned potential PET-MAD choosing the steps, 18 runs (98 to 105 atoms): 42 to 216 s each on 16 vCPUs (AMD EPYC, Intel Xeon, Intel Xeon 6975P-C).", "r²SCAN+rVV10 single point, with a search for lower electronic states, 23 runs (98 to 105 atoms): 42 to 170 s each on 16 vCPUs (AMD EPYC, Intel Xeon, Intel Xeon 6975P-C, Intel Xeon Platinum 8259CL).", "search for the lowest product with the learned potential PET-MAD and D3(BJ), 3 runs (101 to 105 atoms): 394 to 702 s each on 16 vCPUs (AMD EPYC, Intel Xeon).", "r²SCAN+rVV10 relaxation of a molecule in the DFT code, with the learned potential PET-MAD choosing the steps, 4 runs (2 to 5 atoms): 11 to 59 s each on 8 vCPUs (AMD EPYC, Intel Xeon).", "r²SCAN+rVV10 single point of a molecule in the DFT code, with a search for lower electronic states, 4 runs (2 to 5 atoms): 17 to 32 s each on 8 vCPUs (AMD EPYC, Intel Xeon).", "relaxations with the learned potential PET-MAD and D3(BJ) (101 atoms): 489 s on 8 vCPUs (AMD EPYC).", "search for the step's paths with the learned potential PET-MAD and D3(BJ) (105 atoms): 5,005 s on 16 vCPUs (Intel Xeon).", "starts for a second search with the learned potential PET-MAD and D3(BJ) (105 atoms): 398 s on 8 vCPUs (Intel Xeon).", "searches for saddles and their ends with a learned potential, and not DFT (105 atoms): 148 s on one shared H100.", "single points on a second search's paths with the learned potential PET-MAD and D3(BJ) (105 atoms): 117 s on 4 vCPUs (Intel Xeon).", "r²SCAN+rVV10 search for saddles and their ends in the DFT code, with the learned potential PET-MAD choosing the steps (105 atoms): 933 s on 16 vCPUs (AMD EPYC).", "first guesses at the step's saddles with the learned potential PET-MAD and D3(BJ) (103 atoms): 615 s on 16 vCPUs (AMD EPYC).", "relaxations with a learned potential, and not DFT (98 atoms): 56 s on one shared H100.", "checks of the proposed structures with the learned potential PET-MAD and D3(BJ) (103 atoms): 47 s on 8 vCPUs (Intel Xeon).", "rev-vdW-DF2 single point of a molecule in the DFT code, with a search for lower electronic states, 3 runs (2 to 5 atoms): 9 to 17 s each on 8 vCPUs (AMD EPYC, Intel Xeon).", "RPBE single point of a molecule in the DFT code, with a search for lower electronic states, 3 runs (2 to 5 atoms): 6 to 11 s each on 8 vCPUs (AMD EPYC, Intel Xeon).", "HSE06-D3(BJ) single point of a molecule in the DFT code, with a search for lower electronic states, 3 runs (2 to 5 atoms): 12 to 18 s each on 8 vCPUs (AMD EPYC, Intel Xeon).", "ωB97M-V single point of a molecule in the DFT code, with a search for lower electronic states, 3 runs (2 to 5 atoms): 30 to 46 s each on 8 vCPUs (AMD EPYC).", "rev-vdW-DF2 single point, with a search for lower electronic states (101 atoms): 55 s on 16 vCPUs (AMD EPYC).", "RPBE single point, with a search for lower electronic states (101 atoms): 22 s on 16 vCPUs (AMD EPYC).", "HSE06-D3(BJ) single point, with a search for lower electronic states (101 atoms): 12 s on one H200.", "ωB97M-V single point, with a search for lower electronic states (101 atoms): 22 s on one H200.", "rev-vdW-DF2 single points on 5 structures in the DFT code, with a search for lower electronic states (105 atoms): 288 s on 16 vCPUs (AMD EPYC).", "RPBE single points on 5 structures in the DFT code, with a search for lower electronic states (105 atoms): 158 s on 16 vCPUs (AMD EPYC).", "HSE06-D3(BJ) single points on 5 structures in the DFT code, with a search for lower electronic states (105 atoms): 90 s on one H200.", "ωB97M-V single points on 5 structures in the DFT code, with a search for lower electronic states (105 atoms): 114 s on one H200.", "r²SCAN+rVV10 force constants by finite differences in the DFT code, 6 runs (98 to 105 atoms): 120 to 1,408 s each on 16 vCPUs (AMD EPYC, Intel Xeon).", "r²SCAN+rVV10 force constants by finite differences in the DFT code, 3 runs (2 to 5 atoms): 25 to 86 s each on 8 vCPUs (AMD EPYC, Intel Xeon).", "search for adsorbed complexes with the learned potential PET-MAD and D3(BJ), 2 runs (105 atoms): 886 to 999 s each on 16 vCPUs (AMD EPYC, Intel Xeon).", "single points of a molecule or a capped cluster in HSE06-D3(BJ), ωB97M-V, r²SCAN+rVV10, in a triple-zeta basis, in the DFT code, 9 runs (2 to 13 atoms): 3 to 9 s each on 8 vCPUs (AMD EPYC, Intel Xeon).", "CCSD(T) of a molecule or a capped cluster in a triple-zeta basis, with MP2 in a quadruple-zeta one, in the DFT code, 5 runs (9 to 13 atoms): 30 to 36 s each on 16 vCPUs (AMD EPYC, Intel Xeon).", "CCSD(T) of a molecule or a capped cluster in a triple-zeta basis, with MP2 in a quadruple-zeta one, in the DFT code, 4 runs (2 to 6 atoms): 3 to 11 s each on 8 vCPUs (AMD EPYC)."]}